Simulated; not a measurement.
{"formula": "Ca2Sb2O7", "space_group": "Imma", "property": "surface energy and band edges", "of": {"face": "(0 1 1)", "terminations": ["2 O (out of 3 O), with O at 0.27 Å beneath it as cut", "O (out of 3 O), with O at 1.34 Å beneath it as cut"]}, "method": {"name": "r²SCAN on a slab", "program": "dft"}, "notes": ["The cut shares one plane's atoms unevenly between the two sides, and a face that ends in a whole plane can have very different values.", "The cut breaks 12.9 Ca–O (2.24 to 2.80 Å) and 6.5 Sb–O (1.96 to 2.00 Å) bonds per nm², for the two new faces together.", "The slab's two sides differ, so its energy and stress are their means, and any pair of numbers is in the order of the terminations.", "The slab is bare and stoichiometric. A learned potential (PET-OMat) chose its cut.", "The values leave out spin–orbit coupling.", "The remaining notes are on the crystal's structure and ground state.", "The gap in r²SCAN is typically 20 to 30% too narrow, by our tests."], "caution": "Some of these results are doubtful; see the notes after them.", "structure": {"cell": {"a": 7.314, "b": 10.228, "c": 7.479}, "sites": [["Ca", "4a", 0, 0, 0], ["Ca", "4c", 0.25, 0.25, 0.25], ["Sb", "4b", 0, 0, 0.5], ["Sb", "4d", 0.25, 0.25, 0.75], ["O", "4e", 0, 0.25, 0.8472], ["O", "8h", 0, 0.0938, 0.2713], ["O", "16j", 0.2086, 0.1182, 0.5634]], "relaxed_in": "r²SCAN", "starting_structure": "a calculated one from the Materials Project", "slab": {"atoms": 66, "thickness_A": 18.1, "surface_cell": {"a": 7.32, "b": 7.32, "gamma": 120.0}}}, "values": {"mean_surface_energy_J_per_m2": null, "ionisation_energy_eV": null, "electron_affinity_eV": null}, "ground_state": {"method": "r²SCAN", "program": "dft", "energy_above_hull_meV_per_atom": 0, "magnetic_order": "none"}, "notes_on_the_results": {"notes": ["As cut, the slab has an electric field inside, from a polar cut or from charge that passes between its sides, and it wasn't relaxed. Another termination of this face needn't have one. Such a field tilts a slab's levels, and makes its energy depend on its thickness. So its figures are unreliable, and none is given as a value.", "The remaining notes are on the crystal's structure and ground state.", "Only estimates put some other structures of this formula higher, so one may still be lower. They rest partly on a stored DFT result in the DFT code's r²SCAN+rVV10, shifted by a fit to the scale of the DFT code's r²SCAN, and partly on structures that a learned potential relaxed, and DFT didn't."], "on_the_method": {"known_error": "None applies, since it gives no value."}}, "run_times": {"this_property": ["The learned potential PET-OMat, first guess at the structure, which DFT may not use (22 atoms): 12 s on 4 vCPUs (AMD EPYC).", "The learned potential PET-OMat, screening and relaxations of candidate slabs, 4 runs (at most 128 atoms): from 2.4 min (1 face) to 6.3 min (12 faces) on 16 vCPUs, summing to 15 min.", "r²SCAN single point, 26 runs: from 11 s (44 atoms, 24 k-points) to 10 min (132 atoms, 40 k-points, cell with vacuum) on 16 vCPUs (AMD EPYC), summing to 58 min.", "r²SCAN single point, 4 runs: from 13 s (22 atoms, 36 k-points) to 30 s (44 atoms, 20 k-points) on 4 vCPUs (AMD EPYC), summing to 77 s.", "r²SCAN single point, 3 runs: from 19 s (22 atoms, 108 k-points) to 1.8 min (22 atoms, 704 k-points) on 4 vCPUs, summing to 3.2 min.", "r²SCAN single point (88 atoms, 6 k-points, cell with vacuum): 39 s on 16 vCPUs (AMD EPYC).", "r²SCAN relaxation in a fixed cell (88 atoms, 6 k-points, cell with vacuum, 7 steps): 6 s on one H100 GPU.", "r²SCAN relaxation in a fixed cell, 5 runs (cell with vacuum): from 50 s (66 atoms, 6 k-points, 9 steps) to 3.1 min (132 atoms, 6 k-points, 9 steps) on 16 vCPUs (AMD EPYC), summing to 8.8 min.", "r²SCAN single point with band energies (132 atoms, 6 k-points, bands at 17 k-points, cell with vacuum): 4.2 min on 16 vCPUs (AMD EPYC).", "r²SCAN single point with band energies, 2 runs (22 atoms, bands at 1 k-point): 9 s (3×3×3 k-mesh) and 12 s (45 k-points) on 4 vCPUs (AMD EPYC).", "HSE06 single point with band energies (22 atoms, 45 k-points, bands at 2 k-points): 33 s on 16 vCPUs (AMD EPYC).", "HSE06 single point, 2 runs (cell with vacuum): 85 s (88 atoms, 2 k-points) and 2.9 min (66 atoms, 6 k-points) on 16 vCPUs (AMD EPYC).", "Together these used 25 vCPU-hours and 6 s of an H100.", "These runs were for 8 cuts of its faces together."]}}